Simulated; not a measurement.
{"film": "Mo", "face": "Mo(110)", "precursor": "Mo(CH2CHCH2)Cp(CO)2", "co_reactants": ["N2O"], "abbreviations": {"CpH": "cyclopentadiene, C5H6", "Cp": "cyclopentadienyl, C5H5"}, "about": "A calculated cycle of thermal atomic layer deposition (ALD), in growth on one face of the film itself, so it says nothing of nucleation on another material. Its values are calculated, and use a measurement only where they say so. The precursor and the process may never have been tried, and volatility wasn't calculated. * marks an adsorbed species, (g) a gas and (s) a solid. Formulas show which atoms are joined, and no multiple bonds.", "caveat": "In rev-vdW-DF2's tests of this slab with Cl, CO and an adatom, a finer k-mesh than the energies' moved an energy of adsorption by up to 0.03 eV (1.5%), a wider cell (where the site was the same) by 0.02 eV (0.8%), and more held layers by 0.02 eV (0.9%), where the percentages are of those energies' mean size. ", "series": ["Thermal ALD on Mo(110) with N2O, in which the metal's precursor changes", "Thermal ALD on Mo(110) from Mo(CH2CHCH2)Cp(CO)2, in which the co-reactant changes", "Thermal ALD from Mo(CH2CHCH2)Cp(CO)2 and N2O, in which the film or its face changes"], "conditions": "Mo(CH2CHCH2)Cp(CO)2 at 10 Pa for 2 s, then N2O at 100 Pa for 10 s, each followed by 5 s in vacuum.", "method": {"slab": "The slab was cut from the crystal at rev-vdW-DF2's lattice (a = 3.149 Å), and is 6.7 Å thick, with its lowest 50% of atoms held.", "dft": "Plane-wave PAW DFT in our DFT code. Each adsorbed fragment and each step was calculated alone on a slab about 11 to 14 Å wide. Learned potentials proposed poses and paths, and rev-vdW-DF2 gave the structures and the adsorbates' harmonic vibrations. r²SCAN+rVV10, optB88-vdW and RPBE are single points on those. optB88-vdW is close kin to rev-vdW-DF2, so their agreement shows little. RPBE has no dispersion, and can leave a molecule unbound on those structures, which acts as a false barrier to its landing, so its kinetics means little for bulky precursors.", "network": "The steps were listed by rule: the loss of each ligand, the scissions of small fragments, chosen transfers of H and of ligands, and the ways to volatile products. A step outside that list may be faster. A metal complex or silane that any of our cycles doses is taken only in the pose in which it lands, even where a step makes it on the face. Some have a form that is lower by 0.2 to about 2 eV, so such a step can be far too slow. A larger ligand breaks down only by the one or two routes that a rough search with the learned potential PET-MAD found easiest, and takes H in one order. That choice matters: for one Ru precursor, adding other cycles' carbon fragments cut the growth 7 to 600 times, and the precursor's own deposition thousands of times.", "rates": "Harmonic transition-state theory, on the adsorbates' own modes less a saddle's lowest, with those under 50 cm⁻¹ raised to that, and ideal gases with their full entropy. There's no tunnelling, and equivalent paths count once. Diffusion and a molecule's landing in its adsorbed state are assumed to have no barrier. An atom joins or leaves a solid, with no barrier, as a bare adatom. On a flat face a lone one usually lies well above the solid, so the last ligand may leave more easily at a real step or island. A metal atom can also do so with one of the face's O, as at a kink, and in a further run with one halogen. Either can give etching, which may or may not be real. Where DFT's layers of a compound film's own elements, or of Al or Zn, gather into islands, atoms also pass straight between those and the solids, which can speed etching as well as growth, though a step's values are a lone adatom's. Other atoms first have to leave theirs.", "simulation": "Our own mean-field rate equations, with 15 sites a nm² and nothing fitted to measurements, ran from the clean face for up to 100 cycles. Residues can go on building up for thousands, so even a growth that isn't marked as still changing may later fall, or stop. By-products never return, one with a metal, Si or B but no C or H leaves no faster than its vapour pressure in that functional allows (where it isn't also a reactant, and the calculated solids and 100 Pa of O2 can make it up; RPBE's is often many powers of ten above the others', and can give false etching), and the face keeps its structure. In a cycle, residues stay on top and block the face, and a solid that their chemical potentials favour is only noted. The precursor was also run by itself, on the steps that all its cycles on this face share, and once more with its metal's carbides, nitrides, oxides and phosphides free to grow and one atomic layer of the film within reach. Any carbon of its own can also become graphite, with no barrier, in a third such run, and in no other. In those three its own O, and its N except on a nitride, are crowded as its other fragments are. No other solid has a surface of its own, so the model can miss the growth of an oxide that ends a real window. The cycles ended sooner only where they repeated exactly, or were very slow to integrate. Any others are marked as still changing if their deposit varied by over 5% plus 0.005 atoms a nm² in the last 30, unless they swing. A swing's mean can depend on the time steps. Bare foreign adatoms that are under 1e-20 a site name no solid, unless the face also holds islands of them, or bare carbon chains.", "crowding": "A fragment's binding weakens as in DFT's layers of it, or of one with the same two or more atoms other than H, and steeply beyond the densest, which a small cell can make too sharp for a large ligand. Any other, and NH3, is raised by the layer's spreading pressure times its van der Waals footprint, and if it's volatile by at most its binding. Any attraction in DFT's layers is left out, unless single atoms gather into islands. A gas with a calculated vapour pressure counts as volatile above 1e-4 Pa, a sharp switch that can itself start or stop the growth. Only this cycle's own layers lend their curves, so another cycle on this face may crowd the same fragment differently. A molecule that may lie on top of the layer takes almost no room, so one that evaporates slowly can pile up past a layer. A metal complex's saddle is raised as its reactants are, and any other by the mean of its two sides. There are no hydrogen bonds between unlike species, so NH3 and H2O are hindered too much. In 5678 of our rev-vdW-DF2 calculations of a fragment or a saddle in a layer of another, made after this rule was chosen, the mean rise was 0.52 eV, and 0.80 eV by this rule, whose mean error was 0.50 eV (77% of the rises' mean size). 40% of those layers were of O, CO, Cl or F, and 75% on pure metals. A full layer can jam, since a step's products need their whole size in it, which can give a false lack of growth. Growth can be very sensitive to those sizes: making one residue 7% smaller cut one cycle's a hundredfold, and giving fragments that differ only in H their own sizes, in place of one, moved some onsets by over 200 K, in several functionals alike. The model also assumes that H crowds only H, that bare metal atoms crowd only each other, that a co-reactant's own O, N, halogen, Si, B, Al or Zn species crowd only each other (but for O beside a halide or oxide precursor), and that all the rest crowd each other. In DFT's layers those groups do crowd each other. The assumption stands in for a real layer's defects and for reactions on top of it, so the groups' amounts can add up to more than a real face holds. One further run has a single group. Where a layer was calculated in two cells, and its lone fragment binds more strongly in the wider one than in the narrower, that gain is left out, as is any smaller repulsion."}, "checks_against_measurements": ["This model missed our pass mark against published processes (70% of each outcome right, and temperatures within 50 K, better than guessing their median and 75% in order). So did an earlier version, whose cases guided its changes. It ran at its own doses, on flat faces, and is fitted to no case, but wasn't built blind to any. Growth counted, self-limited or not, at any temperature that the paper tried, unless one foreign solid stayed favoured. The figures are rev-vdW-DF2's. Its new cases are too few for a pass. Of 6 processes that grew the metal, it grew it in 3, but all of those are just old cases with one more dose. In 6 that grew an oxide or a nitride, it grew no metal, but nothing else either. For 7 precursors, its temperatures of decomposition were a mean 219 K from the published ones (42% of the absolute temperature; +162 K with its sign), or 120 K (23%; +40 K) if their carbon can become graphite, against 85 K for guessing their median. Many of the published ones are only upper bounds, and one is disputed. On the old cases, which are no test of the changes, it grew the metal in 19 of the 24 that did (RPBE in 4, and rev-vdW-DF2 in 2 if every adsorbate crowds every other), and wrongly in 3 of the 11 that didn't. It was off by 78 K (16%; +58 K) in 18 lowest reported temperatures of growth, against 47 K for guessing, and by 267 K (50%; +255 K) in 8 of decomposition, or 126 K (24%; +37 K) with graphite, against 86 K. Temperatures outside 50 to 650 °C count as those ends, and without graphite 9 of the 15 precursors didn't decompose below 650 °C. Most of the processes that grew the metal burn the ligands of Ru, Rh or Ir, and none confirms the model's growth from a chloride, or of a silicide or an aluminide.", "Against the tabulated enthalpies of 26 whole reactions of 12 precursors (halides, carbonyls and RuO₄), for each molecule of precursor, the mean absolute error was 1.57 eV (47% of the mean size) in rev-vdW-DF2, 1.59 (47%) in r²SCAN+rVV10, 1.94 (57%) in optB88-vdW and 1.76 (52%) in RPBE. Every one was too far uphill in every method, so the methods' spread doesn't show this error. VASP repeated three of them in all but RPBE, and was a further 0.05 to 0.36 eV uphill (2% to 13% of the error). In rev-vdW-DF2, 93 differences between them of over 0.3 eV (5.1 on average) were 15% off, and 95% had the right sign. So rev-vdW-DF2 missed our pass mark (0.5 eV and 15%). For 3 that burn two precursors' ligands, the mean absolute error was 5.53 eV (8.9% of the mean size) in rev-vdW-DF2, 4.46 (7.1%) in r²SCAN+rVV10, 5.67 (9.1%) in optB88-vdW and 4.88 (7.8%) in RPBE. So rev-vdW-DF2 missed our pass mark (the same).", "Against 15 barriers of small molecules on Ru, Rh, Ir and NiAl, derived from measurements (three are those of functionals that match molecular beams, one of them RPBE), the mean absolute error was 0.41 eV (46% of the mean size) in rev-vdW-DF2, 0.50 (55%) in r²SCAN+rVV10, 0.35 (39%) in optB88-vdW and 0.16 (18%) in RPBE. On average rev-vdW-DF2 put the 7 from the gas 0.56 eV (77%) too low, the 5 splittings on the surface 0.29 eV (31%) too low and the 3 recombinations 0.28 eV (22%) too high. In rev-vdW-DF2, 29 differences between them of over 0.2 eV (0.87 on average) were 58% off, and 86% had the right sign. So rev-vdW-DF2 missed our pass mark (0.2 eV and 25%, with differences under 50% off and 85% right in sign). RPBE met it. Trends between faces are barely tested. No measured case had a halogen, a precursor or a large ligand, or was on Mo or a silicide.", "Against 9 binding energies of H, O and small molecules on Ru, Rh and Ir, derived from measurements, the mean absolute error was 0.33 eV (29% of the mean size) in rev-vdW-DF2, 0.49 (43%) in r²SCAN+rVV10, 0.33 (29%) in optB88-vdW and 0.29 (25%) in RPBE. In rev-vdW-DF2, all of them were too strong. RPBE's error is mostly that of NH₃ and two alkanes, which it binds too weakly or not at all. In rev-vdW-DF2, 7 differences between them of over 0.2 eV (0.61 on average) were 25% off, and 100% had the right sign. So rev-vdW-DF2 missed our pass mark (0.2 eV and 25%, with differences under 50% off and 85% right in sign). Trends between faces are barely tested. No measured case had a halogen, a precursor or a large ligand, or was on Mo or a compound."], "this_network": {"fragments": 104, "steps": {"with a saddle": 179, "with no saddle on their lowest proposed path": 3, "with an estimated top": 9, "dropped, since a fragment of theirs falls apart by itself": 1}, "layers": 19}, "how_steps_are_given": "Each functional's list is the reaction energy and the barrier (electronic, in eV), and log10 of the rate constant per second at 200, 300 and 400 °C. All are for the bare face, and count from reactants that lie apart, so crowding changes them. A rate is the constant times each reactant's coverage, and a landing's is for one site at its dose's pressure. The bonds and the prefactor are rev-vdW-DF2's, and the prefactor goes with the electronic barrier at 300 °C. The lists of fastest steps rank only scissions, chosen transfers and desorption, and not additions or most other reverse steps, which may be faster.", "cycle": {"simulation": "rev-vdW-DF2's at 400 °C", "outcome": "self-limited growth", "its last cycle's balance for each Mo atom, to two figures, without traces but with side reactions, which an endless supply of gas can make huge": "Mo(CH2CHCH2)Cp(CO)2(g) + 1.1e+07 N2O(g) → Mo(s) + 9.4 CO2(g) + 0.55 CO(g) + 5 H2(g) + 1.1e+07 N2(g) + 5.6e+06 O2(g)", "route": "One closed route along that cycle's net flows, for one unit of Mo. Others run beside it, so its net reaction needn't be the balance.", "net": {"reaction": "Mo(CH2CHCH2)Cp(CO)2(g) + 18 N2O(g) → Mo(s) + 10 CO2(g) + 5 H2(g) + 18 N2(g)", "electronic energy, and free energy at 200, 300 and 400 °C with each gas at 1 bar, in eV": {"rev-vdW-DF2": [-41.3, -52.18, -54.1, -56.07], "r²SCAN+rVV10": [-43.01, -53.89, -55.82, -57.78], "optB88-vdW": [-42.95, -53.83, -55.76, -57.72], "RPBE": [-43.13, -54.0, -55.93, -57.9]}, "agreement": "The functionals agree on the sign at 300 °C, where they differ by up to 1.83 eV, or 3% of its mean size.", "by_other_methods": {"about": "Enthalpy at 298 K, partly from measurement. The gases and the solid's free atoms are in each method, in Gaussians, with rev-vdW-DF2's vibrations. The atoms condense by their elements' measured enthalpies of sublimation (CRC Handbook, 2000), and a compound forms from its elements in rev-vdW-DF2. It has no spin–orbit coupling, whose lowering of a heavy atom would put deposition further downhill. No rate or simulation uses it. Against the tabulated enthalpies of 12 reductions of gaseous halides and oxides by H₂, the mean absolute error was 0.46 eV (20% of the mean size) in ωB97M-V, 0.55 (23%) in ωB97M(2) and 0.35 (15%) in CCSD(T). So ωB97M-V missed our pass mark (0.5 eV and 15%). On the 26 reactions by which the slabs' methods were checked, the mean absolute error was 0.72 eV (21% of the mean size) in ωB97M-V, 0.85 (25%) in ωB97M(2) and 0.32 (9.4%) in CCSD(T). On the 3 that burn ligands, the mean absolute error was 1.68 eV (2.7% of the mean size) in ωB97M-V, 1.68 (2.7%) in ωB97M(2) and 0.32 (2.1%) in CCSD(T) (on the 1 that gave a value). No scored case had Rh or Ir.", "enthalpy_at_25_°C_eV": {"CCSD(T)": -55.22, "ωB97M-V": -55.5, "ωB97M(2)": -54.3}}}, "doses": [{"dose": "Mo(CH2CHCH2)Cp(CO)2", "sum": "Mo(CH2CHCH2)Cp(CO)2(g) + MoO(Cp)* → Mo(s) + MoCp(CO)2* + 5 H2(g) + 4 C2* + O*", "steps": [{"step": "Mo(CH2CHCH2)Cp(CO)2(g) → Mo(CH2CHCH2)Cp(CO)2*", "rev-vdW-DF2": [-5.17, 0.0, 3.7, 3.7, 3.6], "r²SCAN+rVV10": [-5.74, 0.0, 3.7, 3.7, 3.6], "optB88-vdW": [-4.85, 0.0, 3.7, 3.7, 3.6], "RPBE": [-2.33, 0.0, 3.7, 3.7, 3.6]}, {"step": "Mo(CH2CHCH2)Cp(CO)2* → MoCp(CO)2* + CH2CHCH2*", "note": "Its top isn't a converged saddle, but is held where a learned potential's was.", "rev-vdW-DF2": [-1.34, 0.14, 11.3, 11.6, 11.8], "r²SCAN+rVV10": [-1.46, 0.15, 11.2, 11.5, 11.7], "optB88-vdW": [-1.33, 0.1, 11.7, 11.9, 12.1], "RPBE": [-1.49, 0.12, 11.5, 11.7, 11.9], "log10_prefactor": 12.8}, {"step": "MoO(Cp)* → Mo(Cp)* + O*", "rev-vdW-DF2": [-0.11, 0.54, 7.0, 7.9, 8.6], "r²SCAN+rVV10": [-0.08, 0.56, 6.8, 7.8, 8.5], "optB88-vdW": [-0.06, 0.6, 6.4, 7.4, 8.2], "RPBE": [-0.06, 0.68, 5.5, 6.7, 7.6], "bonds_at_the_saddle": "Mo–O 2.70 Å", "log10_prefactor": 12.7}, {"step": "Mo(Cp)* → Mo* + (Cp)*", "rev-vdW-DF2": [-0.03, 0.15, 11.0, 11.3, 11.5], "r²SCAN+rVV10": [-0.05, 0.18, 10.7, 11.1, 11.3], "optB88-vdW": [-0.07, 0.11, 11.4, 11.7, 11.9], "RPBE": [-0.12, 0.11, 11.4, 11.6, 11.8], "bonds_at_the_saddle": "Mo–C 3.27 Å", "log10_prefactor": 12.6}, {"step": "(Cp)* → CHCHCHCHCH*", "rev-vdW-DF2": [-0.53, 0.63, 6.7, 7.8, 8.6], "r²SCAN+rVV10": [-0.61, 0.65, 6.6, 7.7, 8.5], "optB88-vdW": [-0.52, 0.66, 6.4, 7.6, 8.4], "RPBE": [-0.46, 0.69, 6.2, 7.4, 8.2], "bonds_at_the_saddle": "C–C 2.00 Å", "log10_prefactor": 13.4}, {"step": "CHCHCHCHCH* → CHCHCCHCH* + H*", "rev-vdW-DF2": [-0.44, 0.43, 10.5, 11.0, 11.4], "r²SCAN+rVV10": [-0.53, 0.4, 10.7, 11.2, 11.6], "optB88-vdW": [-0.42, 0.48, 9.9, 10.5, 11.0], "RPBE": [-0.38, 0.49, 9.8, 10.5, 10.9], "bonds_at_the_saddle": "C–H 1.54 Å", "log10_prefactor": 14.8}, {"step": "CHCHCCHCH* → CHCHCCH* + CH*", "rev-vdW-DF2": [-0.7, 0.56, 7.8, 8.7, 9.4], "r²SCAN+rVV10": [-0.83, 0.51, 8.3, 9.2, 9.8], "optB88-vdW": [-0.64, 0.67, 6.5, 7.7, 8.6], "RPBE": [-0.72, 0.61, 7.2, 8.2, 9.0], "bonds_at_the_saddle": "C–C 1.90 Å", "log10_prefactor": 13.6}, {"step": "CHCHCCH* → C2H2* + CHC*", "rev-vdW-DF2": [-0.95, 0.41, 8.9, 9.6, 10.1], "r²SCAN+rVV10": [-1.09, 0.4, 9.0, 9.7, 10.2], "optB88-vdW": [-0.95, 0.46, 8.4, 9.2, 9.8], "RPBE": [-0.97, 0.46, 8.4, 9.2, 9.8], "bonds_at_the_saddle": "C–C 1.85 Å", "log10_prefactor": 13.2}, {"step": "CH2CHCH2* → CH2CHCH* + H*", "rev-vdW-DF2": [-0.37, 0.53, 9.2, 10.0, 10.6], "r²SCAN+rVV10": [-0.41, 0.58, 8.7, 9.6, 10.3], "optB88-vdW": [-0.37, 0.54, 9.1, 9.9, 10.5], "RPBE": [-0.35, 0.57, 8.9, 9.7, 10.4], "bonds_at_the_saddle": "C–H 1.76 Å", "log10_prefactor": 14.7}, {"step": "CH2CHCH* → CHCHCH* + H*", "rev-vdW-DF2": [-0.43, 0.39, 10.3, 10.8, 11.2], "r²SCAN+rVV10": [-0.51, 0.4, 10.2, 10.7, 11.1], "optB88-vdW": [-0.37, 0.41, 10.0, 10.6, 11.0], "RPBE": [-0.35, 0.4, 10.1, 10.7, 11.1], "bonds_at_the_saddle": "C–H 1.53 Å", "log10_prefactor": 14.2}, {"step": "CHCHCH* → C2H2* + CH*", "rev-vdW-DF2": [-1.16, 0.17, 11.2, 11.5, 11.7], "r²SCAN+rVV10": [-1.32, 0.15, 11.5, 11.8, 11.9], "optB88-vdW": [-1.18, 0.18, 11.1, 11.5, 11.7], "RPBE": [-1.22, 0.16, 11.4, 11.6, 11.9], "bonds_at_the_saddle": "C–C 1.84 Å", "log10_prefactor": 13.1}, {"step": "C2H2* → CHC* + H*", "times": "2", "rev-vdW-DF2": [-0.03, 1.07, 3.5, 5.3, 6.5], "r²SCAN+rVV10": [-0.08, 1.12, 3.0, 4.8, 6.1], "optB88-vdW": [-0.01, 1.1, 3.2, 5.0, 6.3], "RPBE": [0.01, 1.12, 3.0, 4.9, 6.2], "bonds_at_the_saddle": "C–H 1.69 Å", "log10_prefactor": 14.7}, {"step": "CHC* → C2* + H*", "times": "3", "rev-vdW-DF2": [-0.15, 1.0, 3.8, 5.5, 6.6], "r²SCAN+rVV10": [-0.21, 1.02, 3.6, 5.3, 6.5], "optB88-vdW": [-0.14, 1.05, 3.3, 5.1, 6.3], "RPBE": [-0.1, 1.05, 3.3, 5.0, 6.3], "bonds_at_the_saddle": "C–H 1.39 Å", "log10_prefactor": 14.3}, {"step": "CH* → C* + H*", "times": "2", "rev-vdW-DF2": [-0.01, 1.11, 2.3, 4.2, 5.5], "r²SCAN+rVV10": [-0.03, 1.18, 1.5, 3.5, 4.9], "optB88-vdW": [0.04, 1.17, 1.6, 3.6, 5.0], "RPBE": [0.16, 1.24, 0.9, 3.0, 4.5], "bonds_at_the_saddle": "C–H 1.53 Å", "log10_prefactor": 13.9}, {"step": "2 C* → C2*", "rev-vdW-DF2": [-0.13, 1.65, -4.3, -1.3, 0.9], "r²SCAN+rVV10": [-0.1, 1.72, -5.0, -1.9, 0.4], "optB88-vdW": [-0.21, 1.57, -3.5, -0.6, 1.4], "RPBE": [-0.35, 1.39, -1.5, 1.1, 2.8], "bonds_at_the_saddle": "C–C 2.06 Å", "log10_prefactor": 13.2}, {"step": "2 H* → H2*, with no saddle by assumption", "times": "5", "note": "Many starts of H2* fell apart as they relaxed on the learned potential PET-MAD, so the simulation lets it split and rejoin with no saddle, beside any path that has one. DFT didn't test that.", "reaction_energy_eV": {"rev-vdW-DF2": 1.01, "r²SCAN+rVV10": 1.13, "optB88-vdW": 0.99, "RPBE": 0.95}}, {"step": "H2* → H2(g)", "times": "5", "rev-vdW-DF2": [0.4, 0.4, 10.5, 11.1, 11.6], "r²SCAN+rVV10": [0.49, 0.49, 9.5, 10.3, 10.9], "optB88-vdW": [0.35, 0.35, 11.0, 11.6, 11.9], "RPBE": [0.21, 0.21, 12.6, 12.8, 13.0], "log10_prefactor": 14.7}, {"step": "Mo* → Mo(s)", "reaction_energy_eV": {"rev-vdW-DF2": -1.12, "r²SCAN+rVV10": -1.18, "optB88-vdW": -1.03, "RPBE": -0.99}}]}, {"dose": "N2O", "sum": "MoCp(CO)2* + 18 N2O(g) + 4 C2* + O* → MoO(Cp)* + 10 CO2(g) + 18 N2(g)", "steps": [{"step": "MoCp(CO)2* → MoCp(CO)* + CO*", "rev-vdW-DF2": [0.77, 0.92, 3.3, 5.1, 6.3], "r²SCAN+rVV10": [0.76, 0.96, 2.9, 4.7, 5.9], "optB88-vdW": [0.88, 0.9, 3.5, 5.2, 6.4], "RPBE": [1.12, 1.12, 2.6, 4.5, 5.9], "bonds_at_the_saddle": "Mo–C 2.69 Å", "log10_prefactor": 13.1}, {"step": "MoCp(CO)* → Mo(Cp)* + CO*", "rev-vdW-DF2": [0.57, 1.07, 1.7, 3.9, 5.5], "r²SCAN+rVV10": [0.62, 1.15, 0.8, 3.2, 4.9], "optB88-vdW": [0.5, 0.87, 3.8, 5.7, 7.0], "RPBE": [0.38, 0.38, 9.1, 10.1, 10.7], "bonds_at_the_saddle": "Mo–C 3.48 Å", "log10_prefactor": 13.3}, {"step": "N2O(g) → N2* + O*", "times": "18", "note": "No minimum was found for N2O*, whose pieces stand for it.", "rev-vdW-DF2": [-6.13, 0.0, 5.1, 5.0, 5.0], "r²SCAN+rVV10": [-6.61, 0.0, 5.1, 5.0, 5.0], "optB88-vdW": [-6.16, 0.0, 5.1, 5.0, 5.0], "RPBE": [-4.94, 0.0, 5.1, 5.0, 5.0]}, {"step": "Mo(Cp)* + O* → MoO(Cp)*", "rev-vdW-DF2": [0.11, 0.65, 5.6, 6.7, 7.6], "r²SCAN+rVV10": [0.08, 0.63, 5.7, 6.9, 7.7], "optB88-vdW": [0.06, 0.66, 5.5, 6.7, 7.5], "RPBE": [0.06, 0.74, 4.6, 5.9, 6.9], "bonds_at_the_saddle": "Mo–O 2.70 Å", "log10_prefactor": 12.4}, {"step": "C2* + O* → CCO*", "times": "4", "rev-vdW-DF2": [2.17, 2.7, -15.2, -10.2, -6.7], "r²SCAN+rVV10": [2.36, 2.87, -17.0, -11.7, -8.0], "optB88-vdW": [2.22, 2.74, -15.7, -10.6, -7.0], "RPBE": [1.98, 2.7, -15.2, -10.2, -6.7], "bonds_at_the_saddle": "C–O 1.58 Å", "log10_prefactor": 13.5}, {"step": "CCO* → CO* + C*", "times": "4", "rev-vdW-DF2": [-0.3, 0.84, 4.9, 6.4, 7.5], "r²SCAN+rVV10": [-0.37, 0.89, 4.4, 6.1, 7.2], "optB88-vdW": [-0.3, 0.79, 5.4, 6.9, 7.9], "RPBE": [-0.23, 0.64, 7.0, 8.2, 9.1], "bonds_at_the_saddle": "C–C 1.78 Å", "log10_prefactor": 13.9}, {"step": "N2* → N2(g)", "times": "18", "rev-vdW-DF2": [1.61, 1.61, -0.6, 2.4, 4.4], "r²SCAN+rVV10": [1.8, 1.8, -2.6, 0.7, 3.0], "optB88-vdW": [1.5, 1.5, 0.6, 3.3, 5.2], "RPBE": [0.78, 0.78, 8.3, 9.7, 10.6], "log10_prefactor": 16.5}, {"step": "C* + O* → CO*", "times": "4", "rev-vdW-DF2": [1.73, 2.56, -13.8, -9.0, -5.7], "r²SCAN+rVV10": [1.88, 2.79, -16.1, -11.0, -7.4], "optB88-vdW": [1.71, 2.54, -13.5, -8.8, -5.5], "RPBE": [1.4, 2.42, -12.3, -7.8, -4.7], "bonds_at_the_saddle": "C–O 1.88 Å", "log10_prefactor": 13.5}, {"step": "CO* + O* → CO2*", "times": "10", "rev-vdW-DF2": [1.47, 1.74, -5.9, -2.7, -0.4], "r²SCAN+rVV10": [1.56, 1.86, -7.2, -3.8, -1.3], "optB88-vdW": [1.51, 1.76, -6.1, -2.8, -0.5], "RPBE": [1.58, 1.77, -6.2, -2.9, -0.6], "bonds_at_the_saddle": "C–O 1.66 Å", "log10_prefactor": 12.6}, {"step": "CO2* → CO2(g)", "times": "10", "rev-vdW-DF2": [1.55, 1.55, 0.1, 3.0, 5.0], "r²SCAN+rVV10": [1.77, 1.77, -2.2, 1.0, 3.3], "optB88-vdW": [1.54, 1.54, 0.2, 3.1, 5.1], "RPBE": [0.58, 0.58, 10.5, 11.6, 12.3], "log10_prefactor": 16.7}]}]}, "competing_reactions": {"fastest_steps_of_each_reactant_and_ligand": {"Mo(CH2CHCH2)Cp(CO)2*": [{"step": "Mo(CH2CHCH2)Cp(CO)2* → MoCp(CO)2* + CH2CHCH2*", "values": "as above"}, {"step": "Mo(CH2CHCH2)Cp(CO)2* → Mo(CH2CHCH)Cp(CO)2* + H*", "rev-vdW-DF2": [-1.14, 0.46, 9.8, 10.5, 11.0], "r²SCAN+rVV10": [-1.17, 0.46, 9.8, 10.5, 10.9], "optB88-vdW": [-1.14, 0.51, 9.3, 10.1, 10.6], "RPBE": [-1.17, 0.54, 9.0, 9.8, 10.4], "bonds_at_the_saddle": "C–H 1.59 Å", "log10_prefactor": 14.5}, {"step": "Mo(CH2CHCH2)Cp(CO)2* → Mo(CH2CHCH2)Cp(CO)* + CO*", "rev-vdW-DF2": [-0.02, 0.38, 8.9, 9.7, 10.2], "r²SCAN+rVV10": [-0.06, 0.42, 8.5, 9.3, 9.9], "optB88-vdW": [-0.1, 0.35, 9.3, 9.9, 10.4], "RPBE": [-0.27, 0.4, 8.7, 9.5, 10.0], "bonds_at_the_saddle": "Mo–C 2.74 Å", "log10_prefactor": 13.0}, {"step": "Mo(CH2CHCH2)Cp(CO)2* → Mo(CH2CHCH2)Cp(CO)2(g)", "rev-vdW-DF2": [5.17, 5.17, -35.8, -26.0, -19.1], "r²SCAN+rVV10": [5.74, 5.74, -41.9, -31.0, -23.4], "optB88-vdW": [4.85, 4.85, -32.4, -23.2, -16.7], "RPBE": [2.33, 2.33, -5.5, -1.0, 2.2], "log10_prefactor": 19.5}], "CH2CHCH2*": [{"step": "CH2CHCH2* → CH2CHCH* + H*", "values": "as above"}, {"step": "CH2CHCH2* + O* → CH2CHCH* + OH*", "rev-vdW-DF2": [0.74, 1.36, -0.3, 2.0, 3.7], "r²SCAN+rVV10": [0.76, 1.41, -0.9, 1.5, 3.3], "optB88-vdW": [0.75, 1.43, -1.1, 1.4, 3.2], "RPBE": [0.76, 1.41, -0.9, 1.6, 3.3], "bonds_at_the_saddle": "C–H 1.55 Å, H–O 1.22 Å", "log10_prefactor": 14.0}], "(Cp)*": [{"step": "(Cp)* → CHCHCHCHCH*", "values": "as above"}, {"step": "(Cp)* → cyclo[CCHCHCHCH]* + H*", "rev-vdW-DF2": [-0.31, 0.75, 6.2, 7.3, 8.2], "r²SCAN+rVV10": [-0.41, 0.75, 6.2, 7.4, 8.2], "optB88-vdW": [-0.29, 0.8, 5.7, 6.9, 7.8], "RPBE": [-0.27, 0.78, 5.9, 7.1, 8.0], "bonds_at_the_saddle": "C–H 1.51 Å", "log10_prefactor": 14.0}, {"step": "(Cp)* + O* → cyclo[CCHCHCHCH]* + OH*", "rev-vdW-DF2": [0.81, 1.51, -2.2, 0.4, 2.3], "r²SCAN+rVV10": [0.76, 1.51, -2.2, 0.4, 2.3], "optB88-vdW": [0.82, 1.55, -2.6, 0.1, 2.0], "RPBE": [0.83, 1.5, -2.1, 0.5, 2.4], "bonds_at_the_saddle": "C–H 1.58 Å, H–O 1.16 Å", "log10_prefactor": 13.7}], "CO*": [{"step": "CO* → C* + O*", "rev-vdW-DF2": [-1.73, 0.83, 3.9, 5.4, 6.4], "r²SCAN+rVV10": [-1.88, 0.9, 3.1, 4.7, 5.8], "optB88-vdW": [-1.71, 0.82, 4.0, 5.4, 6.4], "RPBE": [-1.4, 1.03, 1.8, 3.6, 4.9], "bonds_at_the_saddle": "C–O 1.88 Å", "log10_prefactor": 12.7}, {"step": "CO* → CO(g)", "rev-vdW-DF2": [1.97, 1.97, -4.7, -1.1, 1.4], "r²SCAN+rVV10": [2.17, 2.17, -6.7, -2.8, -0.1], "optB88-vdW": [1.91, 1.91, -4.0, -0.5, 1.8], "RPBE": [1.45, 1.45, 0.9, 3.5, 5.3], "log10_prefactor": 16.2}]}, "the_precursor_alone": {"about": "One dose and purge of the precursor on the clean face at 400 °C, in rev-vdW-DF2's simulation.", "gases_given_off_less_taken_up_per_nm2": {"H2(g)": 4.1, "Mo(CH2CHCH2)Cp(CO)2(g)": -1.6}, "left_on_each_nm2": {"C2*": 2.4, "MoCp(CO)2*": 1.5, "C*": 0.51, "O*": 0.16}, "one_of_its_routes": "Mo(CH2CHCH2)Cp(CO)2(g) → MoCp(CO)2* + 5/2 H2(g) + 3/2 C2*", "steps": [{"step": "Mo(CH2CHCH2)Cp(CO)2(g) → Mo(CH2CHCH2)Cp(CO)2*", "values": "as above"}, {"step": "Mo(CH2CHCH2)Cp(CO)2* → MoCp(CO)2* + CH2CHCH2*", "values": "as above"}, {"step": "CH2CHCH2* → CH2CHCH* + H*", "values": "as above"}, {"step": "CH2CHCH* → CHCHCH* + H*", "values": "as above"}, {"step": "CHCHCH* → C2H2* + CH*", "values": "as above"}, {"step": "C2H2* → CHC* + H*", "values": "as above"}, {"step": "CHC* → C2* + H*", "values": "as above"}, {"step": "CH* → C* + H*", "values": "as above"}, {"step": "2 C* → C2*", "times": "1/2", "values": "as above"}, {"step": "2 H* → H2*, with no saddle by assumption", "times": "5/2", "values": "as above"}, {"step": "H2* → H2(g)", "times": "5/2", "values": "as above"}]}, "by_thermodynamics": {"about": "Each reactant's most favourable overall reaction by itself or with the film, whatever its rate, among the calculated solids and this network's gases, by rev-vdW-DF2's free energy at 300 °C.", "Mo(CH2CHCH2)Cp(CO)2": {"reaction": "20 Mo(s) + Mo(CH2CHCH2)Cp(CO)2(g) → 10 Mo2C(s) + MoO2(s) + 5 H2(g)", "electronic energy, and free energy at 200, 300 and 400 °C with each gas at 1 bar, in eV": {"rev-vdW-DF2": [-9.21, -12.23, -12.58, -12.96], "r²SCAN+rVV10": [-8.45, -11.48, -11.83, -12.21], "optB88-vdW": [-8.87, -11.89, -12.24, -12.62], "RPBE": [-5.31, -8.34, -8.69, -9.06]}, "agreement": "The functionals agree on the sign at 300 °C, where they differ by up to 3.89 eV, or 34% of its mean size."}, "N2O": {"reaction": "9/2 Mo(s) + N2O(g) → 2 Mo2N(s) + 1/2 MoO2(s)", "electronic energy, and free energy at 200, 300 and 400 °C with each gas at 1 bar, in eV": {"rev-vdW-DF2": [-5.69, -4.91, -4.74, -4.58], "r²SCAN+rVV10": [-5.88, -5.11, -4.93, -4.77], "optB88-vdW": [-5.9, -5.13, -4.95, -4.79], "RPBE": [-3.87, -3.09, -2.92, -2.76]}, "agreement": "The functionals agree on the sign at 300 °C, where they differ by up to 2.03 eV, or 46% of its mean size."}}, "decomposition_in_the_gas": {"method": "Single points in Gaussian bases in our DFT code, on PBE0-D3(BJ) structures, for the single steps that a search with the learned potential OrbMol-v2 found likeliest. Saddles have transition-state theory's rates, and bonds that break without one a ceiling, from rejoining at every collision. The rates are for 10 Pa of the vapour in 100 Pa of N2, and are forward ones alone, so less is lost where the products rejoin. Surfaces, chains and routes of several steps aren't counted, and can be far faster. Against 5 measured rates of silanes' and aluminium alkyls' eliminations at high pressure, the rates were off by a mean factor of 18.1 in ωB97M-V, 19.8 in PBE0-D3(BJ) and 86.0 in r²SCAN-D4. As free-energy barriers, in ωB97M-V, 8 differences between them of over 0.2 eV (0.68 on average) were 29% off, and 100% had the right sign. So ωB97M-V missed our pass mark (tenfold, with differences under 50% off and 85% right in sign). No transition metal's rate was checked, nor the slowing at low pressure. These rates aren't in the simulation.", "Mo(CH2CHCH2)Cp(CO)2": {"fastest_at_400_°C": "Mo(CH2CHCH2)Cp(CO)2 → Mo(CH2CHCH2)Cp(CO) + CO", "log10 of a ceiling on the calculated channels' forward rate per second at 200, 300 and 400 °C": {"ωB97M-V": [-2.1, 1.5, 4.0], "PBE0-D3(BJ)": [-6.0, -1.7, 1.3], "r²SCAN-D4": [-6.8, -2.4, 0.7], "ωB97M(2)": [-4.1, -0.2, 2.6], "CCSD(T)": [-3.4, 0.4, 3.1]}}, "N2O": {"fastest_at_400_°C": "N2O → N2 + O", "doubts": ["Some of these results are doubtful; see the notes after them."], "log10 of a ceiling on the calculated channels' forward rate per second at 200, 300 and 400 °C": {"ωB97M-V": [-8.2, -5.2, -3.2], "PBE0-D3(BJ)": [-12.3, -8.5, -5.9], "r²SCAN-D4": [-14.2, -10.2, -7.3], "ωB97M(2)": [-8.5, -5.5, -3.4], "CCSD(T)": [-7.4, -4.6, -2.6]}, "notes_on_the_results": {"doubts": ["The fastest channel, N2O → N2 + O, needs a change of spin, so its real rate may be lower by many powers of ten."]}}}}, "simulated_growth": {"about": "Simulated every 25 °C. Growth is the metal's atoms a nm² in the last cycle, and counts from 0.15. It's unlimited, as in chemical vapour deposition, if it's over 30 or if a dose of the precursor by itself still deposits over a quarter as much after 200 to 1,900 s of it, on the shared steps, which lack any traps or routes that this cycle's add. That deposit may then still be changing, by tenfold or more. What one reactant deposits otherwise is named at about that share, and etching is a net loss of the metal. Such rates assume an endless supply of gas. Self-limited growth needn't be saturated, since the cycle may clear the residues that stop a reactant by itself. A window is where growth is self-limited, the metal's share of the deposit is within 9 at.% of the film's, the precursor doesn't go on depositing with its residues, and no foreign solid is named. One is named only if it's favoured at the end of every dose (in unlimited growth, of the precursor's), among the elements and the incomplete set of compounds, nearly all binary, that were calculated. The face also has to hold over one atom a nm² of each of its foreign elements, even if only in whole ligands, so a solid may be favoured within a window too. Of several, the one that gains most for each of its atoms is named, though another may be more stable. All four functionals put every checked deposition from a halide, a carbonyl or RuO4 too far uphill, by about half of its enthalpy's mean size, so a lack of growth, or etching, may be false even where they agree.", "doubt": "As the precursor lands, a ligand already lets go of much of its hold on the metal, so its binding includes that, and its first barriers aren't those of the whole molecule. Whether a search finds such a form is partly chance, and can make similar precursors' binding differ by over 2 eV. The precursor's carbon has no sink in the model's main runs, so any that stays shuts the face, and limits the growth by assumption. A lack of deposition by the precursor alone, or a window's upper end, is therefore no sign that it's stable. In the other limit, if its carbon can also become graphite with no barrier, which may be too easy, the precursor alone first goes on depositing at 525 °C in rev-vdW-DF2. Only bare C atoms and chains become graphite, so any other fragments can jam the face, and delay that by over 100 K. Near or below the simulated amounts of O*, DFT's layers rebuild the face or react, so their saturation is unsure, and a real face may go on reacting. Whether rev-vdW-DF2 has a window rests on which adsorbates are assumed to crowd each other.", "rev-vdW-DF2": {"outcomes": {"50 to 175 °C": "no growth of Mo, with solid MoO2 favoured", "200 to 350 °C": "self-limited growth, with solid MoO2 favoured", "375 to 650 °C": "self-limited growth"}, "°C": [100, 150, 200, 250, 300, 350, 400], "Mo in a cycle": [0, 0, 1.5, 1.5, 1.4, 1.4, 1.4], "Mo from the precursor alone, with no sink for its carbon": [0, 0, 0, 0, 0, 0, 0], "Mo from the precursor alone, if its residues can form solids, and its carbon graphite, with no barrier": [0, 0, 0, 0, 0, 0, 0], "earlier_cycles_that_did_grow_where_the_last_doesn't,_if_ten_or_more": {"125 °C": 24, "150 °C": 17, "175 °C": 14}, "C left in broken ligands by its first dose": [4.9, 4.8, 4.7, 4.7, 4.8, 4.8, 5.2], "at_175_°C_where_the_cycles_give_no_growth": {"left_on_each_nm2": {"O*": 16, "MoO(Cp)*": 2.4, "MoCp(CO)2*": 0.081}, "most_limiting_step": "The face is still slowly filling with C and O, of which the doses remove less than they bring."}}, "r²SCAN+rVV10": {"outcomes": {"50 to 175 °C": "no growth of Mo, with solid MoO2 favoured", "200 to 400 °C": "self-limited growth, with solid MoO2 favoured", "425 to 650 °C": "self-limited growth"}, "°C": [100, 150, 200, 250, 300, 350, 400], "Mo in a cycle": [0, 0, 0.64, 1.5, 1.5, 1.4, 1.4], "Mo from the precursor alone, with no sink for its carbon": [0, 0, 0, 0, 0, 0, 0], "Mo from the precursor alone, if its residues can form solids, and its carbon graphite, with no barrier": [0, 0, 0, 0, 0, 0, 0], "earlier_cycles_that_did_grow_where_the_last_doesn't,_if_ten_or_more": {"150 °C": 50, "175 °C": 30}, "C left in broken ligands by its first dose": [4.9, 4.8, 4.7, 4.7, 4.7, 4.8, 4.9], "at_175_°C_where_the_cycles_give_no_growth": {"left_on_each_nm2": {"O*": 16, "H*": 2.5, "MoO(Cp)*": 2.3, "MoCp(CO)2*": 0.13}}}, "optB88-vdW": {"outcomes": {"50 to 200 °C": "no growth of Mo, with solid MoO2 favoured", "225 to 375 °C": "self-limited growth, with solid MoO2 favoured", "400 to 650 °C": "self-limited growth"}, "°C": [100, 150, 200, 250, 300, 350, 400], "Mo in a cycle": [0, 0, 0, 1.3, 1.3, 1.3, 1.3], "Mo from the precursor alone, with no sink for its carbon": [0, 0, 0, 0, 0, 0, 0], "Mo from the precursor alone, if its residues can form solids, and its carbon graphite, with no barrier": [0, 0, 0, 0, 0, 0, 0], "C left in broken ligands by its first dose": [4.9, 4.7, 4.7, 4.7, 4.8, 4.9, 5.4], "at_200_°C_where_the_cycles_give_no_growth": {"left_on_each_nm2": {"O*": 16, "MoO(Cp)*": 2.3, "MoCp(CO)2*": 0.098}, "most_limiting_step": "The face is still slowly filling with C and O, of which the doses remove less than they bring."}}, "RPBE": {"outcomes": {"50 to 225 °C": "no growth of Mo, with solid Mo4O11 favoured", "250 to 300 °C": "self-limited growth, with solid Mo4O11 favoured", "325 to 650 °C": "self-limited growth"}, "°C": [100, 150, 200, 250, 300, 350, 400], "Mo in a cycle": [0, 0, 0, 0.27, 1.1, 1.1, 1.3], "Mo from the precursor alone, with no sink for its carbon": [0, 0, 0, 0, 0, 0, 0], "Mo from the precursor alone, if its residues can form solids, and its carbon graphite, with no barrier": [0, 0, 0, 0, 0, 2.4, 21], "C left in broken ligands by its first dose": [4.5, 4.5, 4.5, 4.5, 4.6, 5.3, 8.5], "at_225_°C_where_the_cycles_give_no_growth": {"left_on_each_nm2": {"O*": 14, "MoO(Cp)*": 2.4}, "most_limiting_step": "The face is still slowly filling with C and O, of which the doses remove less than they bring."}}, "rev-vdW-DF2, if every adsorbate crowds every other": {"50 to 75 °C": "no growth of Mo, with solid MoO2 favoured", "100 to 300 °C": "no growth of Mo, with solid C favoured", "325 to 650 °C": "no growth of Mo, with solid MoO2 favoured"}}, "one_simulated_cycle": {"about": "Cycle 10 of rev-vdW-DF2's simulation at 400 °C, on each nm². Only the largest amounts are given.", "doses": [{"dose": "Mo(CH2CHCH2)Cp(CO)2", "gases_given_off_less_taken_up": {"H2(g)": 5.3, "Mo(CH2CHCH2)Cp(CO)2(g)": -1.4, "CO(g)": 0.71, "CO2(g)": 0.69, "CpH(g)": 0.021}, "left_after_its_purge": {"O*": 14, "C2*": 2.8, "MoCp(CO)2*": 1.2, "C*": 0.56, "CCHCHCC*": 0.15}}, {"dose": "N2O", "gases_given_off_less_taken_up": {"N2(g)": 15000000, "N2O(g)": -15000000, "O2(g)": 7600000, "CO2(g)": 12, "H2(g)": 1.5, "CO(g)": 0.04}, "left_after_its_purge": {"O*": 15, "MoO(Cp)*": 0.71}}]}, "simulated_window_up_to_400_°C": {"rev-vdW-DF2": "375 to 400 °C", "r²SCAN+rVV10": "none", "optB88-vdW": "400 °C", "RPBE": "325 to 400 °C", "agreement": "The functionals disagree on whether there is one.", "rev-vdW-DF2, if every adsorbate crowds every other": "none", "what the precursor's own deposition leaves of each window if its carbon can also become graphite with no barrier": {"rev-vdW-DF2": "375 to 400 °C", "optB88-vdW": "400 °C", "RPBE": "none"}, "caveat": "Within rev-vdW-DF2's window, a long dose of the precursor by itself favours solid C. It might go on decomposing on that solid, which the model can't show, so a real window may end far lower.", "solids_within_a_cycle": "At 400 °C rev-vdW-DF2 favours solid C after Mo(CH2CHCH2)Cp(CO)2, by 0.78 eV an atom; and MoO2 after N2O, by 1.63 eV an atom. The model keeps such atoms on top, for another dose to remove, so a real film may be less pure, or that solid.", "self-limited growth, without the window's other conditions": {"rev-vdW-DF2": "200 to 400 °C", "r²SCAN+rVV10": "200 to 400 °C", "optB88-vdW": "225 to 400 °C", "RPBE": "250 to 400 °C"}}}